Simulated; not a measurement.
{"formula": "HfNi2ZnSb2", "space_group": "I-42d", "property": "orbital make-up of the electronic states", "method": {"name": "r²SCAN, with Löwdin's projections of the states", "program": "our DFT code", "known_error": "In our tests on 61 crystals, our DFT code and VASP agreed within 0.05 eV on a centre and 1 point on a share nine times in ten, but another choice of orbitals often changes a share by 10 to 60% of itself, and typically moves a centre by 0.1 eV, or by 0.3 for an early metal's d and 0.7 for a metal's p."}, "notes": ["Our DFT code projects the states on free atoms' orbitals, made orthogonal by Löwdin's method, and our own script averages over energy, so counts and shares are approximate.", "A shell's centre is the mean energy of the middle 80% of its filled states, over all its element's atoms, and its marks are the means around their 10% and 90% points. Its count includes its share of the bonds, so a formally empty shell has one too.", "In our tests against measurement (in arXiv:1505.05245 and arXiv:2007.11150), r²SCAN put the d states of Zn and Cd 1.6 to 3.2 eV too high.", "Energies are from the Fermi level, and states are counted down to −12 eV, or −17 for Hf 5d, Zn 3d, Sb 5s and Sb 5p. A shell may have gaps between its marks, so its centre is a mean and needn't be a level. Weight in a distant band can pull a mark far out, and the centre too.", "Densities of states are of both spins, and are converged to about 5%, except beside narrow peaks and in dips. Those at the Fermi level are averaged over about 0.1 eV, so beside a steep edge they take in its tail.", "The rest of the states lies in shells that aren't named, such as most elements' outer s, or in no orbital, as between the atoms. Most metals' empty p shells aren't projected on, so their neighbours' counts and shares take in part of that weight.", "These states are calculated without spin–orbit coupling, which would split Hf 5d and Sb 5p."], "structure": {"cell": {"a": 6.002, "c": 12.028}, "sites": [["Hf", "4a", 0, 0, 0], ["Ni", "8d", 0.2465, 0.25, 0.125], ["Zn", "4b", 0, 0, 0.5], ["Sb", "8c", 0, 0, 0.254]], "relaxed_in": "r²SCAN", "starting_structure": "a guess, made by putting other elements into another crystal's structure, and relaxing or resizing it with learned potentials"}, "values": {"filled_shells": {"Hf 5d": {"electrons_per_atom": 3.2, "centre_eV": -3.17, "lower_mark_eV": -7.8, "upper_mark_eV": -0.9}, "Ni 3d": {"electrons_per_atom": 8.9, "centre_eV": -2.7, "lower_mark_eV": -4.0, "upper_mark_eV": -1.6}, "Zn 3d": {"electrons_per_atom": 10.0, "centre_eV": -7.86, "lower_mark_eV": -8.0, "upper_mark_eV": -7.6}, "Sb 5s": {"electrons_per_atom": 1.6, "centre_eV": -10.58, "lower_mark_eV": -11.7, "upper_mark_eV": -6.1}, "Sb 5p": {"electrons_per_atom": 3.9, "centre_eV": -4.14, "lower_mark_eV": -6.7, "upper_mark_eV": -1.4}}, "states_at_the_fermi_level_per_eV_per_atom": 0.035, "mean_states_per_eV_per_atom_in_ranges_from_the_fermi_level": {"−1.5 to 0 eV": 0.35, "−0.3 to 0 eV": 0.046, "0 to 0.3 eV": 0.08, "0 to 1.5 eV": 0.41}, "shares_at_the_fermi_level_percent": {"Ni 3d": 33, "Hf 5d": 29, "Sb 5p": 8, "Sb 5s": 5, "the rest": 25}, "states_at_the_fermi_level_per_eV_per_atom_of_its_element": {"Hf 5d": 0.061, "Ni 3d": 0.034, "Zn 3d": 0.0, "Sb 5s": 0.005, "Sb 5p": 0.009}}, "ground_state": {"method": "r²SCAN", "program": "our DFT code", "energy_above_hull_meV_per_atom": 9, "magnetic_order": "none"}, "notes_on_the_results": {"notes": ["Within 1.5 eV of the Fermi level the density of states, per eV and atom and averaged over about 0.1 eV, is highest (0.94) at the lower end of that range. Within 1.5 eV of the Fermi level it is lowest (0.028) at −0.05 eV."]}, "run_times": {"this_property": ["Our DFT code, r²SCAN single point with density of states (12 atoms, 7×7×7 k-mesh, 12×12×12 k-mesh for the density of states): 56 s on 16 vCPUs (AMD EPYC)."]}}